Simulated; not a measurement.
{"formula": "Ti3AlC2", "space_group": "P6_3/mmc", "property": "the optical frequencies, with the atoms that move in each", "method": {"name": "lattice dynamics at Γ, starting from the crystal as relaxed in PBE", "program": "our DFT code", "run_in": "PBE", "as_run": ["Our DFT code calculated the vibrations at Γ by perturbation theory in PBE, for the relaxed crystal."], "in_general": "The harmonic frequencies at the zone centre of the primitive cell are calculated in the ground state's own method and magnetic order, for a metal or an insulator. They leave out the longitudinal shift, anharmonicity and the rest of the zone, so they can't show that a crystal is stable. Against 15 or more crystals' measurements, r²SCAN's and HSE06's highest frequency was typically 2 or 3% off, more if soft. Our DFT code gives the force constants, or VASP the forces on displaced atoms, from which our own scripts take them. The scripts impose the crystal's symmetry and the acoustic sum rule, and find the modes."}, "notes": ["Our DFT code calculated the vibrations at Γ by perturbation theory in PBE, for the relaxed crystal."], "values": {"lowest_optical_vibration_at_Γ_in_cm⁻¹": 74, "highest_vibration_at_Γ_without_the_longitudinal_shift_in_cm⁻¹": 654}, "structure": {"cell": {"a": 3.079, "c": 18.66}, "sites": [["Ti", "2a", 0, 0, 0], ["Ti", "4f", "1/3", "2/3", 0.1269], ["Al", "2b", 0, 0, 0.25], ["C", "4f", "1/3", "2/3", 0.5694]], "relaxed_in": "PBE", "starting_structure": "a calculated one from the Materials Project"}, "notes_on_the_results": {"notes": ["Optical vibrations at Γ in cm⁻¹, each with the element that has the largest share of its kinetic energy: 74 (×2, 86% Ti), 114 (87% Ti), 124 (×2, 65% Al), 163 (×2, 85% Al), 181 (×2, 92% Ti), 195 (49% Ti), 197 (×2, 60% Ti), 268 (93% Ti), 276 (×2, 100% Ti), 277 (×2, 98% Ti), 282 (76% Al), 334 (53% Al), 389 (97% Ti), 403 (86% Ti), 538 (83% C), 548 (84% C), 616 (×2, 92% C), 617 (×2, 92% C), 618 (×2, 85% C), 619 (×2, 86% C), 650 (93% C), 654 (93% C).", "Each element's frequency in cm⁻¹, if one of its atoms moved in every primitive cell, all in step, with the other atoms held, as a root mean square over sites and directions: Ti 278, Al 203 and C 579. That leaves out the forces between an atom and its own copies, the nearest 3.1 Å away, so an atom that moved alone could be far faster. The root mean square of all the frequencies at Γ, with the three acoustic ones as zero, is 397 cm⁻¹."]}, "run_times": {"this_calculation": ["Our DFT code, PBE DFPT Γ-point phonons with their ground state (12 atoms, 768 k-points): 89 s on 16 vCPUs (Intel Xeon)."]}}